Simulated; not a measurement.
{"formula": "AgCoSe2", "space_group": "R3m", "property": "Bader charges", "method": {"name": "r²SCAN, with Bader's analysis of the density", "program": "our DFT code", "known_error": "In our tests on over 100 crystals, our DFT code's and VASP's mean charges of an element differed by 0.01 e in the median, and by about 0.3 e at most, in perchlorates, where our DFT code's match a calculation with all the electrons."}, "notes": ["Sites are numbered by element in the order of the structure's list, and are given only where an element's atoms differ by 0.05 e or more.", "A Bader charge is not an oxidation state: in a salt it's usually smaller, and in an alloy it also counts how the atoms share the space.", "Our own script averages the atoms' charges, and gives any maximum of the density on a bond between two like atoms of a non-metal or metalloid to those atoms.", "The remaining notes are on the crystal's structure and ground state.", "r²SCAN puts Cu's and Ag's filled d levels too high, so such a compound's gap is typically 0.6 to 1.1 eV too narrow, and can close."], "structure": {"cell": {"a": 3.56, "c": 20.753}, "sites": [["Ag", "3a", 0, 0, 0], ["Co", "3a", 0, 0, 0.1534], ["Se", "3a", 0, 0, 0.426], ["Se", "3a", 0, 0, 0.8777]], "relaxed_in": "r²SCAN", "starting_structure": "a calculated one from the Alexandria database"}, "values": {"mean_charges_e": {"Ag": 0.33, "Co": 0.62, "Se": -0.47}, "charges_of_unlike_sites_e": {"Se1": -0.53, "Se2": -0.41}, "mean_basin_volumes_Å3": {"Ag": 22.0, "Co": 10.2, "Se": 21.8}}, "ground_state": {"method": "r²SCAN", "program": "our DFT code", "energy_above_hull_meV_per_atom": 36, "magnetic_order": "none"}, "run_times": {"this_property": ["Our DFT code, r²SCAN single point with Bader charges (4 atoms, 578 k-points): 27 s on 4 vCPUs (Intel Xeon)."]}}